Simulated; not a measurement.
{"formula": "Ag2Al2Te3S", "space_group": "C2", "property": "point defect", "of": {"defect": "Sr on Ag's site"}, "method": {"name": "r²SCAN+rVV10 supercell at one k-point, searched from several starting structures in PBEsol, corrected for its size, and set against HSE06's band edges", "program": "VASP 6.6.1, with our DFT code for the band edges and the permittivity, and pydefect 0.10.1 for the correction", "known_error": "Twenty donors' levels were 0.15 eV from measured ones on average, but the seven deeper than 0.1 eV were 0.4 off and the worst 1.4; formation energies were 0.5 eV off for Schottky and Frenkel pairs, nearly all in halides, and a like calculation of neutral oxygen vacancies was 0.8 eV off."}, "notes": ["Charges from +1 to −1 were calculated, in a supercell of 48 atoms whose images lie 11.5 Å apart. There, at one mean-value k-point, away from Γ, VASP relaxed eleven defect structures with PBEsol, and then, with r²SCAN+rVV10, the best at each charge that the defect held. A relaxation stops, often at its first step in the second functional, once it is predicted to gain under 4 meV more in the first or 8 meV in the second, and that gain is counted. One that runs out of steps may have up to 50 meV left. The size correction (after Kumagai and Oba) uses a static permittivity of 8.9 to 9.5 by axis.", "This Sr has its usual valence at a charge of +1, so at −1 the last electrons may be trapped on the host's atoms beside it. Only the nearest neighbours are listed, so longer bonds may be left out.", "The remaining notes are on the crystal's structure and ground state.", "r²SCAN+rVV10 puts Cu's and Ag's filled d levels too high, so such a compound's gap is typically 0.6 to 1.1 eV too narrow, and can close."], "caution": "Some of these results are doubtful; see the notes after them.", "values": {"host_band_gap_eV": 2.15, "stable_charges": [1, -1], "transition_levels": [{"charges": "+1/-1", "above_valence_band_eV": 1.93, "below_conduction_band_eV": 0.23}], "formation_energy_with_fermi_level_at_valence_band_top_eV": {"+1": 0.77, "0": 2.87, "-1": 4.62}, "formation_energy_with_fermi_level_in_mid_gap_eV": 1.84, "growth_for_these_energies": {"favours_the_defect": "most", "chemical_potentials_from_elements_at_0_K_eV": {"Sr": -4.28, "Ag": 0.0}, "in_equilibrium_with": ["the phases into which the crystal would decompose, in its place", "elemental Ag", "solid Ag₂Te from the Materials Project", "solid Al₂S₃ from the Materials Project", "solid AgAlTe₂ from the Materials Project", "solid SrAl₂S₄ from the Materials Project"]}, "capture_of_a_carrier": {"charge_before": -1, "captures": "hole", "zero_phonon_line_eV": 1.75, "relaxation_energy_eV": 0.68, "mean_phonon_energy_meV": 28, "huang_rhys_factor": null, "classical_barrier_to_nonradiative_capture_eV": 0.42, "emission_peak_if_radiative_eV": 1.07, "emission_width_at_300_K_eV": 0.46}}, "structure": {"cell": {"a": 12.931, "b": 6.252, "c": 6.12, "beta": 116.75}, "sites": [["Ag", "4c", 0.1121, 0, 0.8313], ["Al", "4c", 0.1183, 0.4647, 0.3849], ["Te", "2a", 0, 0.7032, 0], ["Te", "4c", 0.2476, 0.2207, 0.2635], ["S", "2b", 0, 0.2751, 0.5]], "relaxed_in": "r²SCAN+rVV10", "starting_structure": "a calculated one, made by putting other elements into a structure from the Materials Project or the Crystallography Open Database and relaxing it with the learned potential PET-OMat"}, "ground_state": {"method": "r²SCAN+rVV10", "program": "our DFT code", "energy_above_hull_meV_per_atom": 37, "magnetic_order": "none"}, "notes_on_the_results": {"notes": ["Aligned by the mean electrostatic potential, HSE06's valence-band top lies 0.35 eV below r²SCAN+rVV10's, and its conduction-band bottom 0.12 eV above r²SCAN+rVV10's, whose gap is 1.69 eV with the supercell's settings. These values leave out spin–orbit coupling, which narrows the ground state's gap by 0.09 eV. Unless it is said below, a deep level stays put while those edges move, so its depth changes by that edge's shift.", "The level (+1/−1) takes more than one electron at once (negative U), and there the charge 0 lies 0.18 eV higher.", "At a charge of +1, it has 1 S at 2.79 Å and 3 Te at 3.10 to 3.23 Å, where Ag had 1 S at 2.55 Å and 3 Te at 2.76 to 2.82 Å, and lies 0.7 Å off the site. At a charge of −1, it has 1 S at 2.85 Å, 4 Te at 3.12 to 3.57 Å, 1 Al at 3.31 Å and 1 Ag at 3.33 Å, where Ag had 1 S at 2.55 Å and 3 Te at 2.76 to 2.82 Å, and lies 1.0 Å off the site, and one S atom has moved 0.8 Å away from the defect's site.", "These energies put the crystal 37 meV per atom above its competing phases of other formulas, so it is taken as level with them, which narrows the chemical potentials' range or fixes them.", "At a charge of −1 the defect can capture a hole from the valence-band top, which frees 1.75 eV. The atoms then move, by 9.6 amu^½ Å in mass-weighted distance, and give 0.68 eV to phonons, so the emission peaks at 1.07 eV. Of that relaxation, 0.04 eV is the correction for the cell's size, mostly for the ions' polarisation beyond it. The motion and its forces are only those within the cell. By the forces that set off that motion, the phonons' mean energy is 28 meV, and so the Huang–Rhys factor is 24. That makes the band 0.33 eV wide at half its height in the cold, and 0.46 eV at 300 K. The two states' parabolas cross 0.42 eV up, which is the classical barrier to capture without light. Any error in HSE06's gap passes into these energies. This capture is at the level (0/−1), 1.75 eV above the valence-band top and 0.40 eV below the conduction-band bottom. That isn't among the levels above, since the state at a charge of 0 misses being stable by 0.18 eV where it comes nearest. In that state, with one unpaired electron and 63% of the atoms' spin on one Al, one S, one Te and one Sr, it has 1 S at 2.83 Å, 4 Te at 3.09 to 3.65 Å, 1 Ag at 3.35 Å and 1 Al at 3.36 Å, where Ag had 1 S at 2.55 Å and 3 Te at 2.76 to 2.82 Å, and lies 1.0 Å off the site, and one Te atom has moved 0.8 Å away from the defect's site. Stiff modes rule the phonons' mean energy, and far softer ones the atoms' motion, so that Huang–Rhys factor can't be trusted. In our tests in GaN, this method's emission peaks were 0.15 to 0.9 eV too low.", "At a charge of −1 at least one starting structure didn't settle, or rearranged the whole cell, and is left out."]}, "run_times": {"this_property": ["Our DFT code, r²SCAN single point, 2 runs (8 atoms): 8 s (48 k-points) and 11 s (180 k-points) on 4 vCPUs.", "Our DFT code, r²SCAN single point with band energies, 3 runs (8 atoms): from 8 s (48 k-points, bands at 5 k-points) to 20 s (48 k-points, bands at 106 k-points) on 4 vCPUs, summing to 36 s.", "Our DFT code, HSE06 single point with band energies (8 atoms, 50 k-points, bands at 4 k-points): 2.2 min on 16 vCPUs (AMD EPYC).", "Our DFT code, r²SCAN DFPT Γ-point phonons, permittivity and Born charges with their ground state (8 atoms, 72 k-points, further k-points of its own for the field's response): 76 s on 16 vCPUs (Intel Xeon).", "pydefect, finite-size charge corrections, 14 runs: 2 to 3 s each on 4 vCPUs, summing to 33 s.", "Its runs, timed or not, include those on the perfect crystal, and any on an element, but not those behind its hull of competing phases."]}}